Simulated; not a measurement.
{"formula": "Sr3Cr2O8", "space_group": "R-3m", "property": "relaxed structure and ground state", "method": {"name": "revPBE+D3", "program": "dft", "in_general": "The crystal is relaxed with density functional theory in a plane-wave PAW code, using revPBE+D3, with spin. That is revPBE, a GGA functional, with the D3(BJ) correction for dispersion forces. DFT starts from a learned potential's guess (PET-MAD or PET-OMat) where that lies near the starting structure, and from the starting structure too where the guess goes far. A few collinear magnetic orders are tried wherever a moment survives, and the relaxation keeps the starting symmetry unless such an order lowers it. All this is at 0 K, for perfectly ordered crystals, without zero-point energy, spin–orbit coupling or a Hubbard U.", "caveats": ["The ground state's runs didn't search the filling of the open d or f shell, so a state of lower energy, perhaps with a gap, may have been missed."]}, "structure": {"cell": {"a": 5.585, "c": 20.237}, "sites": [["Sr", "3a", 0, 0, 0], ["Sr", "6c", 0, 0, 0.2032], ["Cr", "6c", 0, 0, 0.4058], ["O", "6c", 0, 0, 0.3224], ["O", "18h", 0.1673, 0.8327, 0.1017]], "relaxed_in": "revPBE+D3", "starting_structure": "a measured one from the Crystallography Open Database", "before_relaxation": {"space_group": "R-3m", "cell": {"a": 5.562, "c": 20.221}, "sites": [["Sr", "3a", 0, 0, 0], ["Sr", "6c", 0, 0, 0.203], ["Cr", "6c", 0, 0, 0.405], ["O", "6c", 0, 0, 0.323], ["O", "18h", 0.164, 0.836, 0.103]]}}, "values": {"volume_Å3_per_atom": 14.02, "density_g_per_cm3": 4.51, "formation_energy_eV_per_atom": -2.485, "band_gap_eV": 0.0, "magnetic_order": "ferromagnetic", "net_spin_moment_μB_per_formula_unit": 2.0, "largest_atomic_spin_moment_μB": 0.73}, "measured": ["Measured at an unlisted temperature: a = 5.562 Å and c = 20.221 Å (Cuno and Müller-Buschbaum, Zeitschrift für anorganische und allgemeine Chemie, 1989; COD 2002131). The relaxed volume is 0.9% larger. In the measured cell, the relaxed fractional coordinates put every atom within 0.05 Å of its measured place."], "notes_on_the_results": {"notes": ["Relaxed Sr₃Cr₂O₈: space group R-3m, 13 atoms in the primitive cell, 14.02 Å³ per atom, 4.51 g/cm³", "Neighbours: Sr1 has 12 O (6 at 2.62 and 6 at 3.23 Å) [distorted SrO₁₂ icosahedron]. Sr2 has 10 O (1 at 2.41, 3 at 2.62 and 6 at 2.85 Å). Cr has 4 O (1 at 1.69 and 3 at 1.71 Å) [CrO₄ tetrahedron]. O1 has 1 Cr at 1.69 Å and 4 Sr (1 at 2.41 and 3 at 3.23 Å). O2 has 1 Cr at 1.71 Å and 4 Sr (2 at 2.62 and 2 at 2.85 Å). The shortest Sr–Cr distance is 3.43 Å, Sr–Sr 3.55 Å and Cr–Cr 3.81 Å.", "Formation energy: −2.485 eV per atom, from fcc Sr (space group Fm-3m), antiferromagnetic bcc Cr (space group Im-3m) and O₂ molecules.", "Magnetism: ferromagnetic, with a net moment of 2.00 μB per formula unit (μ₀M = 0.128 T). The moments within atomic spheres, whose radii are about 0.4 of each atom's shortest bond and so grow with it, are Cr 0.73 μB.", "This is the lowest state found from 18 collinear starts. On the structure relaxed from parallel spins, rougher runs with fewer k-points give the states these energies in meV per Cr, by the share of Cr–Cr pairs that are opposed: parallel, 0; none at 3.81 Å and all at 4.36 Å, +9.4; all at 3.81 Å and none at 4.36 Å, +11.0; all at 3.81 Å and all at 4.36 Å, +15.6. With the full k-points, and relaxed only where that promised a gain, the best other state lies 9.2 meV per Cr higher. The list leaves out further states, from +17.4 up.", "The Cr ions lie on a symmetry axis with their d level partly filled. Uniform strains that split it led to no clearly lower state, but no run started from a Jahn–Teller distortion that alternates from ion to ion. So revPBE+D3 could have missed a gap that needs such a distortion, or an order of the orbitals or charges.", "Band gap (revPBE+D3): none, so it is a metal. The density of states at the Fermi level, averaged over about 0.1 eV, is 0.76 per eV per atom. Its spin polarisation is 100%, in favour of the majority spin. It is a half-metal: the minority spin has a gap of 3.46 eV, with the Fermi level 2.69 eV above the gap's lower edge."]}, "run_times": {"this_calculation": ["revPBE+D3 single point, 16 runs: from 4 s (13 atoms, 128 k-points, light settings) to 29 s (13 atoms, 108 k-points, spin-polarised, light settings) on 4 vCPUs, summing to 3.8 min.", "revPBE+D3 single point, 8 runs (spin-polarised): from 4 s (26 atoms, 64 k-points, light settings) to 34 s (26 atoms, 392 k-points) on 16 vCPUs, summing to 1.9 min.", "revPBE+D3 relaxation, 3 runs (13 atoms, spin-polarised): from 16 s (245 k-points, 5 steps) to 54 s (525 k-points, 2 steps) on 16 vCPUs, summing to 1.9 min.", "revPBE+D3 single point with band energies, 3 runs (13 atoms, 784 k-points, spin-polarised): from 18 s (bands at 30 k-points) to 41 s (bands at 154 k-points) on 16 vCPUs (Intel Xeon), summing to 81 s.", "s-dftd3, D3 dispersion energies at several volumes (13 atoms): 1 s on 4 vCPUs (AMD EPYC).", "Together these used 98 vCPU-minutes."]}}